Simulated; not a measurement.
{"property": "binding energies and charge levels of a defect pair", "host": "bulk 2H-MoS₂", "formula": "MoS2", "space_group": "P6_3/mmc", "defect": "C on a site of S next to O on a site of S", "symbol": "C_S–O_S", "method": "The defects' values and the gaps are calculated by DFT, and not measured. The main ones are the hybrid HSE06's, with r²SCAN's beside them where those were obtained. The program is the DFT code, a plane-wave PAW code, at 420 eV, with one mean-value k-point in each supercell. In every functional the cell is held at the measured lattice, and the host's sites and the distances between them are r²SCAN's. At each charge r²SCAN relaxed many starts in the small cell (sites, bonds made or broken, spins and random moves), and the best of those in the main cell. HSE06 then relaxed the best few at the charges that might be stable, with further starts where a carrier might settle on one atom. Charged cells have Kumagai and Oba's correction (Phys. Rev. B 89, 195205), by our own code, with the static permittivity. Band edges are the perfect crystal's in the same functional, a hybrid's from a coarse mesh plus r²SCAN's change to a fine one, and they aren't shifted to the measured gap. As a check of the size, r²SCAN's lowest structures were relaxed again in the large cell. There is no spin–orbit coupling, dispersion term or vibrational energy. Each run's spin is collinear and fixed. Open shells with no net spin were tried only on dangling bonds in a covalent crystal, or where some moments had turned over by themselves. Holes on separate anions were mostly tried only with parallel spins, so their net spin is undecided.", "known_error": "Against 60 measured levels of pairs, most of them in Si and none a deep one in an oxide, this method's HSE06 missed by 0.09 eV on average and by at most 0.42, so close levels or spins may be in the wrong order, and 14 of the 60 came out metastable or at or beyond a band's edge. Against 18 measured binding energies HSE06 missed by 0.21 eV on average and by at most 0.74, nearly always binding too strongly. Other functionals' values weren't checked against measurements. Levels in wide-gap oxides and nitrides are probably less sure, since they move with the share of exact exchange. The large cell moved about 95% of r²SCAN's levels and bindings by 0.09 eV or less, though it tends to move a layered host's further. Searching 61 defects again, with three times the random moves, found a lower state in HSE06 for 5 of them, by 0.2 to 0.5 eV, and at 7 of 183 stable charges.", "definitions": "The two parts are nearest neighbours of their kinds of site, and an interstitial lies beside its partner or on an atom beside it. A binding energy is the separate parts' energy less the pair's, so it's positive where they attract. At a fixed charge the parts share it in the cheapest way that their counted states allow, which may leave a hole (h⁺) or an electron (e⁻) to the crystal. At a given Fermi level each has its own stable charge, and electrons come and go at that level. A neutral defect is the lowest of its neutral state and its charged ones with their carriers given to the crystal, at the band's edge or self-trapped. Each charge has the lowest sites, shape and spin that were found for it, so a level may join states on unlike sites. Levels are thermodynamic. Stable charges, structures and unlabelled values are HSE06's. A level at or just beyond an edge is of a localised state, and may lie inside the real gap, above all where HSE06's is too narrow. Another functional's values are for the same charges, from its own valence band, and may lie outside its own gap. They're left out where no such state was obtained in it, or its lowest isn't counted. A state isn't counted if a carrier has over 30% of its weight spread on the far half of the atoms, so shallow, hydrogen-like levels are missing, and such a donor or acceptor shows as charged across the gap. Nor is one in which the host breaks down at an extreme charge, by joining its anions with more holes than the parts bring or by further atoms leaving their sites, though most that have a milder charge's shape do count, as do most pairs with v_O at +2. Such states weren't searched in full. A state's energy is its cell's less the perfect cell's, with its electrons exchanged at the valence band's top and no reservoir for its atoms. Its nearest atoms are in Å from its middle. An atom's moment is the spin in its share of the cell, which can be a neighbour's dangling bond's. A small v is a vacancy.", "notes_with_values_in_HSE06_unless_they_name_another_method": ["Some of these results are doubtful; see the notes after them."], "band_gap_eV": {"HSE06": 1.44, "r2SCAN": 1.0}, "binding_energies": {"at_fixed_charge": [{"reaction": "C_S(0) + O_S(0) → C_S–O_S(0)", "binding_eV": {"HSE06": 0.0, "r2SCAN": 0.01, "r2SCAN_in_the_large_cell": 0.0}}, {"reaction": "C_S(-1) + O_S(0) → C_S–O_S(-1)", "binding_eV": {"HSE06": -0.03, "r2SCAN": -0.02, "r2SCAN_in_the_large_cell": 0.0}}], "by_fermi_level_in_HSE06": [{"fermi_level": "the valence band's top", "reaction": "C_S(0) + O_S(0) → C_S–O_S(0)", "binding_eV": {"HSE06": 0.0}}, {"fermi_level": "mid-gap", "reaction": "C_S(-1) + O_S(0) → C_S–O_S(-1)", "binding_eV": {"HSE06": -0.03}}, {"fermi_level": "the conduction band's bottom", "reaction": "C_S(-2) + O_S(0) → C_S–O_S(-1) + e⁻", "binding_eV": {"HSE06": -0.05}}], "between_neutral_defects_in_HSE06": {"binding_eV": {"HSE06": 0.0}, "with_their_carriers_in_the_crystal": []}}, "stable_charges_in_HSE06": [0, -1], "charge_transition_levels": [{"transition": "(0/-1)", "above_valence_band_eV": {"HSE06": 0.66, "r2SCAN": 0.41, "r2SCAN_in_the_large_cell": 0.37}, "below_conduction_band_in_HSE06_eV": 0.77}], "levels_at_or_just_beyond_an_edge_in_HSE06": [{"transition": "(-1/-2)", "above_valence_band_eV": {"HSE06": 1.44, "r2SCAN": 1.09, "r2SCAN_in_the_large_cell": 1.06}, "below_conduction_band_in_HSE06_eV": 0.0}], "parts_alone": {"C_S": {"stable_charges_in_HSE06": [0, -1, -2], "charge_transition_levels": [{"transition": "(0/-1)", "above_valence_band_eV": {"HSE06": 0.63, "r2SCAN": 0.38, "r2SCAN_in_the_large_cell": 0.37}, "below_conduction_band_in_HSE06_eV": 0.8}, {"transition": "(-1/-2)", "above_valence_band_eV": {"HSE06": 1.41, "r2SCAN": 1.06, "r2SCAN_in_the_large_cell": 1.03}, "below_conduction_band_in_HSE06_eV": 0.03}]}, "O_S": {"stable_charges_in_HSE06": [0], "charge_transition_levels": []}}, "states": [{"method": "HSE06", "charge": 0, "stable_for_fermi_levels_eV": [0.0, 0.66], "net_spin_μB": 0, "structure": "One C lies 0.75 Å from a 3-fold site of S, with 3 Mo at 2.01 Å and 1 S at 2.44 Å. One O lies 0.52 Å from a 3-fold site of S, with 3 Mo at 2.05 Å. Those two atoms are 4.70 Å apart.", "energy_eV": {"HSE06": 992.373}, "of_which_Kumagai_Oba_correction_eV": 0, "nearest_atoms": ["C 0.00 0.93 -2.16", "O 0.00 -0.93 2.16", "Mo 0.00 -0.90 -3.01", "Mo -1.58 1.84 -3.01", "Mo 1.58 1.84 -3.01", "Mo 0.00 0.82 3.23", "Mo 1.52 -1.80 3.23", "Mo -1.52 -1.80 3.23", "S 0.00 0.92 -4.60", "S 0.00 -0.93 4.86", "S 1.55 1.76 1.66", "S -1.55 1.76 1.66", "S -1.55 -3.61 1.66", "S 1.56 -3.61 1.66", "S 3.11 -0.93 1.66", "S -3.11 -0.93 1.66", "S -1.57 3.64 -1.44", "S -1.57 -1.79 -1.43", "S -3.14 0.92 -1.44", "S 1.56 3.64 -1.44", "S 1.57 -1.79 -1.43", "S 3.13 0.92 -1.44"], "next_state_found": {"method": "HSE06", "higher_by_eV": {"HSE06": 0.04}, "net_spin_μB": 0, "structure": "One C lies 0.76 Å from a 3-fold site of S, with 3 Mo at 2.01 to 2.02 Å and 1 S at 2.43 Å. One O lies 0.54 Å from a 3-fold site of S, with 3 Mo at 2.05 to 2.06 Å. Those two atoms are 3.13 Å apart."}}, {"method": "HSE06", "charge": -1, "stable_for_fermi_levels_eV": [0.66, 1.44], "net_spin_μB": 1, "structure": "One C lies 0.58 Å from a 3-fold site of S, with 3 Mo at 2.04 Å and 1 S at 2.64 Å. One O lies 0.52 Å from a 3-fold site of S, with 3 Mo at 2.05 Å. Those two atoms are 4.55 Å apart. Its largest moments, in μB, are 0.54 on C.", "energy_eV": {"HSE06": 993.035}, "of_which_Kumagai_Oba_correction_eV": 0.268, "nearest_atoms": ["C 0.00 0.92 -2.08", "O 0.00 -0.92 2.08", "Mo 1.54 1.81 -3.09", "Mo -1.53 1.81 -3.09", "Mo 0.00 -0.85 -3.08", "Mo 0.00 0.83 3.14", "Mo 1.52 -1.80 3.15", "Mo -1.52 -1.80 3.15", "S 0.00 0.92 -4.72", "S 0.00 -0.92 4.77", "S -1.56 -3.61 1.58", "S 1.56 -3.61 1.58", "S 1.55 1.77 1.57", "S -1.55 1.77 1.57", "S 3.11 -0.93 1.58", "S -3.11 -0.93 1.58", "S -1.56 3.62 -1.52", "S 1.56 3.62 -1.52", "S -1.56 -1.78 -1.51", "S 1.56 -1.78 -1.51", "S -3.12 0.92 -1.52", "S 3.12 0.92 -1.51"], "next_state_found": {"method": "HSE06", "higher_by_eV": {"HSE06": 0.03}, "net_spin_μB": 1, "structure": "One C lies 0.60 Å from a 3-fold site of S, with 3 Mo at 2.04 to 2.05 Å and 1 S at 2.63 Å. One O lies 0.53 Å from a 3-fold site of S, with 3 Mo at 2.04 to 2.08 Å. Those two atoms are 3.10 Å apart. Its largest moments, in μB, are 0.53 on C."}}, {"method": "HSE06", "charge": -2, "stable_for_fermi_levels_eV": null, "net_spin_μB": 0, "structure": "One C lies 0.37 Å from a 3-fold site of S, with 3 Mo at 2.02 Å and 1 O at 2.42 Å. One O lies 0.31 Å from a 3-fold site of S, with 3 Mo at 2.08 Å and 1 C at 2.42 Å. Those two atoms are 2.42 Å apart.", "energy_eV": {"HSE06": 994.475}, "of_which_Kumagai_Oba_correction_eV": 0.819}], "search": {"charges_tried": [-4, -3, -2, -1, 0, 1, 2], "r2SCAN_relaxations_in_the_small_cell": 441, "r2SCAN_relaxations_in_the_main_cell": 26, "HSE06_relaxations": 10}, "host_crystal": {"lattice": "measured (Physical Review B 65, 0921051, 2002), with the atoms relaxed in r²SCAN", "primitive_cell_Å": ["3.1690 0.0000 0.0000", "-1.5845 2.7444 0.0000", "0.0000 0.0000 12.3240"], "atoms_Å": ["Mo 0.0000 1.8296 3.0810", "Mo 1.5845 0.9148 9.2430", "S 0.0000 1.8296 7.6898", "S 1.5845 0.9148 4.6342", "S 1.5845 0.9148 1.5278", "S 0.0000 1.8296 10.7962"], "static_permittivity_in_r2SCAN_xx_yy_zz": [14.9, 14.9, 6.0], "supercells": {"small": {"atoms": 72, "nearest_image_Å": 11}, "main": {"atoms": 120, "nearest_image_Å": 12.7, "matrix": [[4, 0, 0], [0, -1, -1], [3, 5, 0]], "k_point": [0.23, 0.27, 0.25]}, "large": {"atoms": 240, "nearest_image_Å": 17.6}}}, "notes_on_the_results": {"notes_with_values_in_HSE06_unless_they_name_another_method": ["C_S–O_S(0) has its parts in two layers, facing each other across the gap between them.", "C_S–O_S(-1) has its parts in two layers, facing each other across the gap between them."]}, "run_times": ["search of many r²SCAN relaxations, four at a time, in the small cell, 10 runs (72 atoms): 806 to 4,850 s each on 16 vCPUs (AMD EPYC).", "r²SCAN relaxation, in the main cell, 33 runs: 47 to 215 s each on 8 vCPUs (AMD EPYC, Intel Xeon).", "HSE06 band edges, in the primitive cell (6 atoms): 14 s on 32 vCPUs (AMD EPYC).", "r²SCAN band edges, in the primitive cell, 2 runs (6 atoms): 10 s each on 32 vCPUs (AMD EPYC).", "HSE06 relaxation, in the main cell, 11 runs: 6 to 12 s each on one H100.", "r²SCAN relaxation, in the large cell: 50 s on 32 vCPUs (AMD EPYC).", "r²SCAN relaxation, in the large cell, 3 runs: 6 to 8 s each on one H100."]}